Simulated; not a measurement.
{"formula": "CsNbF6", "space_group": "R-3", "property": "effective masses", "method": {"name": "r²SCAN without spin–orbit coupling or phonons, as the bare bands' conductivity masses, averaged over each edge's carriers at 300 K", "program": "The DFT code and BoltzTraP2 26.3.1"}, "notes": ["A carrier's mass is the harmonic mean over directions.", "The distance to the next band is the least at one k-point, among the states within 0.1 eV of the edge.", "A density-of-states mass gives the effective density of states at 300 K, and can lie under the conductivity mass where a band isn't parabolic.", "Values are capped at 50 mₑ. A heavier mass is only rough, and the interpolation's noise can make it far too light.", "Coordinates of k are in the reciprocal axes of the conventional cell.", "The remaining notes are on the crystal's structure and ground state.", "The gap of a halide in r²SCAN is typically 25 to 35% too narrow, by our tests."], "caution": "Some of these results are doubtful; see the notes after them.", "values": {"electron_mass_mₑ": 36, "electron_masses_by_direction_mₑ": {"in the ab plane": 35, "along c": 37}, "electron_density_of_states_mass_mₑ": 31, "effective_density_of_conduction_states_at_300_K_per_cm3": 4.2e+21, "conduction_bottom_at": "zone-boundary point k = (0.5, 0.5, 0)", "distance_to_the_next_conduction_band_eV": 0.0, "hole_mass_mₑ": 33, "hole_masses_by_direction_mₑ": {"in the ab plane": 27, "along c": "over 50"}, "hole_density_of_states_mass_mₑ": 45, "effective_density_of_valence_states_at_300_K_per_cm3": 7.7e+21, "valence_top_at": "near k = (0, 0.4, 0.09)", "distance_to_the_next_valence_band_eV": 0.0}, "structure": {"cell": {"a": 7.869, "c": 8.106}, "sites": [["Cs", "3a", 0, 0, 0], ["Nb", "3b", 0, 0, 0.5], ["F", "18f", 0.0502, 0.2162, 0.6381]], "relaxed_in": "r²SCAN", "starting_structure": "a measured one from the Crystallography Open Database"}, "ground_state": {"method": "r²SCAN", "program": "dft", "energy_above_hull_meV_per_atom": 0, "magnetic_order": "none"}, "notes_on_the_results": {"notes": ["Holes, whose edge lies at a point near k = (0, 0.4, 0.09): 26.8 mₑ in the ab plane and 60 along c, with a harmonic mean of 32.9. Their density-of-states mass, with all bands and valleys, is 45.4 mₑ. At the edge's own wavevector, the next band lies 0.13 eV lower. Among the states within 0.1 eV of the edge, that vertical distance falls to zero."], "on_the_method": {"known_error": "We have no test on bands as narrow as its electrons' and holes', whose masses depend strongly on the functional, and whose real carriers often hop as small polarons."}}, "run_times": {"this_property": ["r²SCAN single point with band energies, 2 runs (8 atoms, 81 k-points): 5 s (bands at 1 k-point) and 6 s (bands at 59 k-points) on 4 vCPUs (AMD EPYC).", "r²SCAN single point with band energies, 3 runs (8 atoms, 81 k-points): from 7 s to 9 s (both of those: bands at 320 k-points) on 16 vCPUs (AMD EPYC), summing to 25 s.", "BoltzTraP2, band interpolation and Boltzmann transport (8 atoms, 9 bands, 313 irreducible k-points): 8 s on 4 vCPUs (Intel Xeon).", "Together these used 7.9 vCPU-minutes."]}}